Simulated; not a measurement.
{"formula": "FeRuS2", "space_group": "P-4m2", "property": "Bader charges", "method": {"name": "r²SCAN+rVV10, with Bader's analysis of the density", "program": "our DFT code", "known_error": "In our tests on over 100 crystals, our DFT code's and VASP's mean charges of an element differed by 0.01 e in the median, and by about 0.3 e at most, in perchlorates, where our DFT code's match a calculation with all the electrons."}, "notes": ["A Bader charge is not an oxidation state: in a salt it's usually smaller, and in an alloy it also counts how the atoms share the space.", "Our own script averages the atoms' charges, and gives any maximum of the density on a bond between two like atoms of a non-metal or metalloid to those atoms.", "Electrons between the atoms, as in an electride, count as an atom's unless the density has a maximum there.", "The remaining notes are on the crystal's structure and ground state.", "r²SCAN+rVV10 can give a metal moments that are too large, or that the real one lacks, and can choose the wrong order.", "r²SCAN puts the magnetic metals Cr, Fe and Co too low in energy beside many of their compounds, so this crystal's energy above the hull may be too high."], "caution": "The crystal's structure or ground state is in some doubt; see the notes after the results.", "structure": {"cell": {"a": 3.779, "c": 4.896}, "sites": [["Fe", "1a", 0, 0, 0], ["Ru", "1b", 0.5, 0.5, 0], ["S", "2g", 0, 0.5, 0.2572]], "relaxed_in": "r²SCAN+rVV10", "starting_structure": "a calculated one from the Alexandria database"}, "values": {"mean_charges_e": {"Fe": 0.81, "Ru": 0.38, "S": -0.6}, "mean_basin_volumes_Å3": {"Fe": 11.0, "Ru": 16.5, "S": 21.2}}, "ground_state": {"method": "r²SCAN+rVV10", "program": "our DFT code", "energy_above_hull_meV_per_atom": 190, "magnetic_order": "antiferromagnetic"}, "notes_on_the_results": {"notes": ["The remaining notes are on the crystal's structure and ground state.", "The ground state's bands, in r²SCAN+rVV10, touch or overlap only slightly, and that functional can close a real gap."]}, "run_times": {"this_property": ["Our DFT code, r²SCAN+rVV10 single point with Bader charges (8 atoms, 1,568 k-points, spin-polarised): 58 s on 16 vCPUs (AMD EPYC)."]}}